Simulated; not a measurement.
{"material": "Fm-3m Al(100) on Fm-3m TiC(100)", "family": "joints between two conductors", "design": {"substrate": "TiC", "film": "Al", "fit": 1}, "method": "One abrupt interface between two stoichiometric slabs in vacuum, at 0 K, with the film strained to the substrate. Indices are on the axes of each space group's standard setting. Each crystal was relaxed beforehand in r²SCAN+rVV10 in VASP. The learned potential PET-MAD ranked its faces and endings, and with D3 chose the arrangement, and but for magnetic metals and some other magnets set the film's thinning and inner displacements and each slab's far face, which DFT holds as they are. r²SCAN+rVV10 in our DFT code (PAW, 480 eV, dipole correction) relaxed up to 6 Å on each side of the interface, and the same atoms of each slab alone, for up to three pairs of endings. The values are those of the pair with the highest work of separation less the cost of its two cuts, which is the potential's less what the bare slabs gain in DFT.", "check_against_measurements": {"summary": "The works were compared with published values for 30 pairs. The 6 pairs of solid elements, whose values rest on estimated surface energies, were 0.27 J/m² off (root mean square), but the 24 of a metal on a carbide, nitride or boride, mostly measured as liquid drops and then raised by 28% (the median by which the solid metals' calculated surface energies exceed their liquids' measured surface tensions), were 1.3 J/m² too high on average, and their differences hardly beat predicting none (1.15 against 1.26 J/m²). The work functions of 41 faces, nearly all of elements, were 0.31 eV off, and 0.11 eV too low on average. Works between other compounds, and the distance, are unchecked. About a fifth of the library was added after this comparison: most of its magnets, ordered alloys and semimetals, every crystal of over 24 atoms, and those with Pr, Nd or a noble gas.", "properties": {"work of separation": {"bar": "missed, with an error in a change of 1.18 J/m², against a bar of 0.45 and 1.44 for predicting no change", "least_change_taken_as_resolved": "1.45 J/m²"}, "contact potential": {"bar": "missed, with an error in a change of 0.41 eV, against a bar of 0.30 and 0.82 for predicting no change", "least_change_taken_as_resolved": "0.45 eV"}}}, "warnings": ["Nothing tests how far the two crystals would react in time, or whether this interface could be grown. Other faces, endings or oxygen contents can give very different values."], "substrate": {"formula": "TiC", "space_group": "Fm-3m", "lattice_lengths_A": [4.326, 4.326, 4.326], "face": "(100)", "cells_in_the_ending": 1, "outer_planes_before_relaxing": "TiC, TiC at 2.2 Å", "on_the_relaxed_bare_face": "each element's outermost atom lies at a depth of 0.0 Å for C and 0.1 Å for Ti", "bare_work_function_eV": 4.61}, "film": {"formula": "Al", "space_group": "Fm-3m", "lattice_lengths_A": [3.978, 3.978, 3.978], "face": "(100)", "cells_in_the_ending": 1, "outer_planes_before_relaxing": "Al, Al at 2.0 Å", "note": "The lattice lengths are the unstrained crystal's, and the bare levels the strained film's.", "bare_work_function_eV": 4.21}, "fit": "5 cells of Al(100) on 4 of TiC(100), with [031] along [011], in 37.4 Å² and 78 atoms; the film is strained by −2.7% and −2.7% in the plane and +3.2% along its normal", "values": {"work_of_separation_J_per_m2": 2.28, "shortest_distance_across_A": 2.01, "contact_potential_eV": -0.4}, "standard_errors": {}, "definitions": {"work_of_separation_J_per_m2": "The energy to part the interface into two relaxed slabs, with the film still strained.", "shortest_distance_across_A": "The shortest distance between an atom of the substrate and one of the film.", "contact_potential_eV": "The film's work function less the substrate's, on the bare faces that join."}, "search": ["the learned potential PET-MAD, with D3's dispersion, relaxed 32 placings, and has a work of separation of 2.61 J/m² for this one", "TiC ends, before relaxing and in one cell of its face, in TiC, TiC at 2.2 Å"], "other_endings": [], "bonding": "shortest distance across 2.01 Å (Al–C, the film's atom first); contacts within 1.17 times their covalent radii and 0.7 Å of both atoms' shortest: Al–C 10.7 per nm² at 2.01 Å, Al–Ti 2.7 per nm² at 3.12 Å", "structure": {"cell_A": [[6.118, 0.0, 0.0], [0.0, 6.118, 0.0], [0.0, 0.0, 38.4]], "symbols": "Ti C Ti C Ti C Ti C Ti C Ti C Ti C Ti C Ti C Ti C Ti C Ti C Ti C Ti C Ti C Ti C Ti C Ti C Ti C Ti C Ti C Ti C Ti C Ti C Al Al Al Al Al Al Al Al Al Al Al Al Al Al Al Al Al Al Al Al Al Al Al Al Al Al Al Al Al Al", "substrate_atoms": 48, "positions_from_the_learned_potential_A": [[1.53, 1.53, 7.49], [6.12, 0.0, 7.39], [6.12, 0.0, 9.58], [1.53, 1.53, 9.57], [1.53, 1.53, 11.73], [6.12, 6.12, 11.72], [0.0, 0.0, 13.88], [1.53, 1.53, 13.89], [1.52, 1.54, 16.04], [0.0, 6.12, 16.06], [0.0, 0.0, 18.14], [1.53, 1.53, 18.2], [1.53, 4.59, 7.49], [6.12, 3.06, 7.39], [6.12, 3.06, 9.58], [1.53, 4.59, 9.57], [1.53, 4.59, 11.73], [6.12, 3.06, 11.72], [6.12, 3.06, 13.88], [1.53, 4.59, 13.89], [1.52, 4.58, 16.04], [6.12, 3.06, 16.08], [6.12, 3.06, 18.21], [1.53, 4.59, 18.2], [4.59, 1.53, 7.49], [3.06, 0.0, 7.39], [3.06, 0.0, 9.58], [4.59, 1.53, 9.57], [4.59, 1.53, 11.73], [3.06, 6.12, 11.72], [3.06, 0.0, 13.88], [4.59, 1.53, 13.89], [4.6, 1.54, 16.04], [3.06, 6.12, 16.05], [3.06, 6.12, 18.06], [4.59, 1.53, 18.2], [4.59, 4.59, 7.49], [3.06, 3.06, 7.39], [3.06, 3.06, 9.58], [4.59, 4.59, 9.57], [4.59, 4.59, 11.73], [3.06, 3.06, 11.72], [3.06, 3.06, 13.88], [4.59, 4.59, 13.89], [4.6, 4.58, 16.04], [3.06, 3.06, 16.06], [3.06, 3.06, 18.14], [4.58, 4.59, 18.2], [0.61, 4.89, 31.01], [1.22, 0.61, 28.94], [0.62, 4.89, 26.87], [1.25, 0.64, 24.82], [0.7, 4.98, 22.82], [1.66, 1.38, 20.19], [1.84, 2.44, 31.01], [2.45, 4.28, 28.94], [1.84, 2.45, 26.87], [2.42, 4.31, 24.82], [1.93, 2.36, 22.82], [1.67, 4.72, 20.19], [4.28, 3.67, 31.01], [4.9, 5.5, 28.94], [4.29, 3.67, 26.87], [4.87, 5.48, 24.82], [4.19, 3.75, 22.82], [4.46, 4.73, 20.19], [5.51, 1.22, 31.01], [0.0, 3.06, 28.94], [5.51, 1.22, 26.87], [0.0, 3.06, 24.78], [5.42, 1.13, 22.82], [6.12, 3.06, 21.23], [3.06, 6.11, 31.01], [3.67, 1.83, 28.94], [3.06, 6.12, 26.87], [3.7, 1.81, 24.82], [3.06, 6.11, 22.21], [4.44, 1.4, 20.19]], "relaxed_positions_A": [[1.53, 1.53, 7.49], [6.12, 0.0, 7.39], [6.12, 0.0, 9.58], [1.53, 1.53, 9.57], [1.53, 1.53, 11.73], [6.12, 6.12, 11.72], [-0.0, 0.0, 13.87], [1.53, 1.53, 13.89], [1.53, 1.54, 16.01], [-0.0, 6.12, 16.06], [-0.0, 0.0, 18.11], [1.53, 1.53, 18.22], [1.53, 4.59, 7.49], [6.12, 3.06, 7.39], [6.12, 3.06, 9.58], [1.53, 4.59, 9.57], [1.53, 4.59, 11.73], [6.12, 3.06, 11.72], [6.12, 3.06, 13.87], [1.53, 4.59, 13.89], [1.52, 4.59, 16.01], [6.12, 3.06, 16.08], [6.12, 3.06, 18.15], [1.53, 4.59, 18.22], [4.59, 1.53, 7.49], [3.06, 0.0, 7.39], [3.06, 0.0, 9.58], [4.59, 1.53, 9.57], [4.59, 1.53, 11.73], [3.06, 6.12, 11.72], [3.06, 0.0, 13.87], [4.59, 1.53, 13.89], [4.59, 1.53, 16.01], [3.06, 6.12, 16.05], [3.06, 6.12, 18.06], [4.59, 1.53, 18.22], [4.59, 4.59, 7.49], [3.06, 3.06, 7.39], [3.06, 3.06, 9.58], [4.59, 4.59, 9.57], [4.59, 4.59, 11.73], [3.06, 3.06, 11.72], [3.06, 3.06, 13.87], [4.59, 4.59, 13.89], [4.59, 4.58, 16.01], [3.06, 3.06, 16.06], [3.06, 3.06, 18.11], [4.59, 4.58, 18.22], [0.61, 4.89, 31.1], [1.22, 0.61, 29.03], [0.61, 4.89, 26.96], [1.25, 0.63, 24.9], [0.7, 4.96, 22.92], [1.68, 1.41, 20.22], [1.83, 2.44, 31.1], [2.44, 4.28, 29.03], [1.84, 2.45, 26.96], [2.43, 4.31, 24.9], [1.9, 2.36, 22.92], [1.65, 4.74, 20.22], [4.28, 3.67, 31.1], [4.89, 5.5, 29.03], [4.28, 3.67, 26.96], [4.87, 5.49, 24.9], [4.22, 3.76, 22.92], [4.44, 4.71, 20.22], [5.5, 1.22, 31.1], [-0.0, 3.06, 29.03], [5.51, 1.22, 26.96], [0.0, 3.06, 24.92], [5.42, 1.16, 22.92], [6.12, 3.06, 21.27], [3.06, 6.11, 31.1], [3.67, 1.83, 29.03], [3.06, 6.12, 26.96], [3.69, 1.8, 24.9], [3.06, 6.12, 22.25], [4.46, 1.38, 20.22]], "largest_force_eV_per_A": 0.029}, "run_times": ["structure search with the learned potential PET-MAD and D3 (78 atoms): 130 s on 16 vCPUs (AMD EPYC).", "r²SCAN+rVV10 relaxation of a slab in our DFT code, 3 runs (30 to 78 atoms): 27 to 139 s each on 16 vCPUs (AMD EPYC, Intel Xeon).", "r²SCAN+rVV10 single point of a slab in our DFT code, 3 runs (30 to 78 atoms): 15 to 147 s each on 16 vCPUs (AMD EPYC, Intel Xeon)."]}